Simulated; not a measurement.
{"formula": "WCl6", "space_group": "R-3", "property": "formation and cohesive energy", "units": {"formation energy": "eV per atom", "cohesive energy": "eV per atom"}, "notes": ["The measured volume is a single paper's, mostly at room temperature, and other papers' can differ from it by 1 or 2%.", "These energies are for 0 K, without zero-point motion, and without spin–orbit coupling unless their method names it.", "The starting structure is a measured one from the Crystallography Open Database, with 7 atoms in the primitive cell.", "The ground states with a U are in PBE+U (U = 6.2 eV on W).", "A method without structure_from relaxed the crystal itself. Its time sums all of its runs on this crystal, with any search of magnetic orders. A method with structure_from starts from that ground state, whose runs its time leaves out, and so does one with relaxed_again_from, which then relaxes the crystal by its own method. Runs on elements and free atoms, which many crystals share, are mostly left out too. Machines differ, so like runs' times can differ severalfold. K-points are counted before symmetry."], "caution": "Some of these results are doubtful; see the notes after them.", "calculated": {"learned potentials": [{"method": "MACE-MPA-0 (a learned potential that was trained on PBE), at its own relaxed structure and not DFT's", "program": "UPET 0.3.1; MACE 0.3.16; ASE 3.30", "values": {"formation energy": -0.855}, "vCPU_hours": 0.35, "longest_run": "The learned potentials MACE-MPA-0, PET-MAD, PET-OMat and PET-OMATPES, relaxation in each (36 atoms): 64 s on 4 vCPUs (AMD EPYC)", "time_is_shared_with": ["PET-MAD", "PET-OMATPES", "PET-OMat"]}, {"method": "PET-MAD (a learned potential that was trained on r²SCAN), at its own relaxed structure and not DFT's", "program": "UPET 0.3.1; MACE 0.3.16; ASE 3.30", "values": {"formation energy": -1.051}, "vCPU_hours": 0.35, "longest_run": "The learned potentials MACE-MPA-0, PET-MAD, PET-OMat and PET-OMATPES, relaxation in each (36 atoms): 64 s on 4 vCPUs (AMD EPYC)", "time_is_shared_with": ["PET-OMATPES", "PET-OMat", "MACE-MPA-0"]}, {"method": "PET-OMat (a learned potential that was trained on PBE), at its own relaxed structure and not DFT's", "program": "UPET 0.3.1; MACE 0.3.16; ASE 3.30", "values": {"formation energy": -0.863}, "vCPU_hours": 0.35, "longest_run": "The learned potentials MACE-MPA-0, PET-MAD, PET-OMat and PET-OMATPES, relaxation in each (36 atoms): 64 s on 4 vCPUs (AMD EPYC)", "time_is_shared_with": ["PET-MAD", "PET-OMATPES", "MACE-MPA-0"]}, {"method": "PET-OMATPES (a learned potential that was trained on r²SCAN), at its own relaxed structure and not DFT's", "program": "UPET 0.3.1; MACE 0.3.16; ASE 3.30", "values": {"formation energy": -1.049}, "vCPU_hours": 0.35, "longest_run": "The learned potentials MACE-MPA-0, PET-MAD, PET-OMat and PET-OMATPES, relaxation in each (36 atoms): 64 s on 4 vCPUs (AMD EPYC)", "time_is_shared_with": ["PET-MAD", "PET-OMat", "MACE-MPA-0"]}], "the local density approximation": [{"method": "LDA", "program": "our DFT code", "notes": ["Its PAW files were made for PBE, and in tests two programs' LDA formation energies typically differed by 0.01 eV per atom, and by 0.02 in oxides."], "values": {"formation energy": -1.092}, "volume_above_measured_percent": -11.0, "vCPU_hours": 0.064, "longest_run": "Our DFT code, LDA relaxation (7 atoms, 320 k-points, 5 steps): 9 s on 16 vCPUs (Intel Xeon)"}], "GGAs": [{"method": "BLYP", "program": "our DFT code", "caution": "Some of these results are doubtful; see the notes after them.", "values": {"formation energy": -0.977}, "volume_above_measured_percent": 439.3, "vCPU_hours": 0.11, "longest_run": "Our DFT code, BLYP relaxation (7 atoms, 4×4×4 k-mesh, 27 steps): 53 s on 4 vCPUs (AMD EPYC)"}, {"method": "PBE", "program": "VASP 6.6.1", "caution": "Some of these results are doubtful; see the notes after them.", "values": {"formation energy": -0.915}, "volume_above_measured_percent": 38.5}, {"method": "PBE", "program": "our DFT code", "caution": "Some of these results are doubtful; see the notes after them.", "values": {"formation energy": -0.925}, "volume_above_measured_percent": 39.1, "vCPU_hours": 0.036, "longest_run": "Our DFT code, PBE relaxation (7 atoms, 4×4×4 k-mesh, 10 steps): 9 s on 4 vCPUs (AMD EPYC)"}, {"method": "PBEsol", "program": "our DFT code", "values": {"formation energy": -0.93}, "volume_above_measured_percent": 6.3, "vCPU_hours": 0.034, "longest_run": "Our DFT code, PBEsol relaxation (7 atoms, 6×6×6 k-mesh, 5 steps): 9 s on 4 vCPUs (AMD EPYC)"}, {"method": "PBEsol", "program": "VASP 6.6.1", "values": {"formation energy": -0.92}, "volume_above_measured_percent": 6.3}, {"method": "revPBE", "program": "our DFT code", "caution": "Some of these results are doubtful; see the notes after them.", "values": {"formation energy": -0.882}, "volume_above_measured_percent": 118.4, "vCPU_hours": 0.07, "longest_run": "Our DFT code, revPBE relaxation (7 atoms, 4×4×4 k-mesh, 20 steps): 22 s on 4 vCPUs (AMD EPYC)"}, {"method": "RPBE", "program": "our DFT code", "caution": "Some of these results are doubtful; see the notes after them.", "values": {"formation energy": -0.894}, "volume_above_measured_percent": 75.5, "vCPU_hours": 0.042, "longest_run": "Our DFT code, RPBE relaxation (7 atoms, 4×4×4 k-mesh, 16 steps): 15 s on 4 vCPUs (AMD EPYC)"}], "GGAs with dispersion forces": [{"method": "BEEF-vdW", "program": "VASP 6.6.1", "values": {"formation energy": -1.014}, "volume_above_measured_percent": 18.8}, {"method": "optB86b-vdW", "program": "VASP 6.6.1", "values": {"formation energy": -1.081}, "volume_above_measured_percent": -0.9}, {"method": "optB88-vdW", "program": "VASP 6.6.1", "values": {"formation energy": -1.123}, "volume_above_measured_percent": -0.4}, {"method": "PBE+D3", "program": "our DFT code", "values": {"formation energy": -1.001}, "volume_above_measured_percent": 1.7, "vCPU_hours": 0.038, "longest_run": "Our DFT code, PBE+D3 relaxation (7 atoms, 6×6×6 k-mesh, 5 steps): 10 s on 4 vCPUs (AMD EPYC)"}, {"method": "rev-vdW-DF2", "program": "VASP 6.6.1", "values": {"formation energy": -1.041}, "volume_above_measured_percent": -0.6}, {"method": "revPBE+D3", "program": "our DFT code", "values": {"formation energy": -0.995}, "volume_above_measured_percent": -0.9, "vCPU_hours": 0.04, "longest_run": "Our DFT code, revPBE+D3 relaxation (7 atoms, 6×6×6 k-mesh, 5 steps): 10 s on 4 vCPUs (AMD EPYC)"}, {"method": "rVV10", "program": "VASP 6.6.1", "values": {"formation energy": -1.085}, "volume_above_measured_percent": -1.5}, {"method": "vdW-DF-cx", "program": "VASP 6.6.1", "values": {"formation energy": -1.026}, "volume_above_measured_percent": 2.4}, {"method": "vdW-DF2", "program": "VASP 6.6.1", "values": {"formation energy": -1.15}, "volume_above_measured_percent": 8.1}, {"method": "vdW-DF3-opt2", "program": "VASP 6.6.1", "values": {"formation energy": -1.071}, "volume_above_measured_percent": -3.2}, {"method": "BEEF-vdW, with its ensemble's spread", "program": "VASP 6.6.1", "relaxed_again_from": "r²SCAN+rVV10", "uncertainty_of_the_calculation": {"formation energy": 0.19}, "values": {"formation energy": -1.014}}], "meta-GGAs": [{"method": "LAK", "program": "VASP 6.6.1", "values": {"formation energy": -1.15}, "volume_above_measured_percent": 1.5}, {"method": "MS2", "program": "VASP 6.6.1", "values": {"formation energy": -0.895}, "volume_above_measured_percent": 15.2}, {"method": "revTPSS", "program": "VASP 6.6.1", "notes": ["In our tests this functional took one or more elements, which it isn't run on, to energies that seem too low by over 0.1 eV per atom. A compound could do the same."], "caution": "Some of these results are doubtful; see the notes after them.", "values": {"formation energy": -0.848}, "volume_above_measured_percent": 73.1}, {"method": "r²SCAN", "program": "our DFT code", "values": {"formation energy": -1.056, "cohesive energy": 3.31}, "volume_above_measured_percent": 8.3, "vCPU_hours": 0.063, "longest_run": "Our DFT code, r²SCAN single point with band energies (7 atoms, 4×4×4 k-mesh, bands at 68 k-points): 8 s on 4 vCPUs (AMD EPYC)"}, {"method": "r²SCAN", "program": "VASP 6.6.1", "values": {"formation energy": -1.05, "cohesive energy": 3.29}, "volume_above_measured_percent": 8.1}, {"method": "r²SCAN", "program": "ABINIT 10.8.3", "values": {"formation energy": -1.046}, "volume_above_measured_percent": 9.4}, {"method": "r²SCAN+D3", "program": "our DFT code", "values": {"formation energy": -1.108}, "volume_above_measured_percent": 0.4, "vCPU_hours": 0.079, "longest_run": "Our DFT code, r²SCAN+D3 relaxation (7 atoms, 6×6×6 k-mesh, 5 steps): 10 s on 16 vCPUs (Intel Xeon)"}, {"method": "r²SCAN+D4", "program": "our DFT code", "values": {"formation energy": -1.106}, "volume_above_measured_percent": 2.0, "vCPU_hours": 0.073, "longest_run": "Our DFT code, r²SCAN+D4 relaxation (7 atoms, 6×6×6 k-mesh, 4 steps): 9 s on 16 vCPUs (Intel Xeon)"}, {"method": "r²SCAN+rVV10", "program": "our DFT code", "values": {"formation energy": -1.119, "cohesive energy": 3.44}, "volume_above_measured_percent": -1.4, "vCPU_hours": 0.13, "longest_run": "Our DFT code, r²SCAN+rVV10 relaxation (7 atoms, 6×6×6 k-mesh, 5 steps): 18 s on 16 vCPUs (Intel Xeon)"}, {"method": "r²SCAN-L", "program": "VASP 6.6.1", "notes": ["In our tests this functional took one or more elements, which it isn't run on, to energies that seem too low by over 0.1 eV per atom. A compound could do the same."], "values": {"formation energy": -1.056}, "volume_above_measured_percent": 6.3}, {"method": "SCAN", "program": "VASP 6.6.1", "values": {"formation energy": -1.029}, "volume_above_measured_percent": 4.3}, {"method": "r²SCAN+rVV10, corrected for spin–orbit coupling", "program": "our DFT code", "structure_from": "r²SCAN+rVV10", "spin_orbit_shift_from": {"formation energy": "r²SCAN+rVV10+SOC in our DFT code", "cohesive energy": "r²SCAN+rVV10+SOC in our DFT code"}, "values": {"formation energy": -1.112, "cohesive energy": 3.35}, "vCPU_hours": 0.022, "longest_run": "Our DFT code, r²SCAN+rVV10+SOC single point with band energies (7 atoms, 50 k-points, bands at 8 k-points): 5 s on 16 vCPUs (Intel Xeon)"}, {"method": "r²SCAN, corrected for spin–orbit coupling", "program": "our DFT code", "structure_from": "r²SCAN", "spin_orbit_shift_from": {"formation energy": "r²SCAN+SOC in our DFT code", "cohesive energy": "r²SCAN+SOC in our DFT code"}, "values": {"formation energy": -1.049, "cohesive energy": 3.22}, "vCPU_hours": 0.0067, "longest_run": "Our DFT code, r²SCAN+SOC single point with band energies (7 atoms, 50 k-points, bands at 8 k-points): 6 s on 4 vCPUs (AMD EPYC)"}], "functionals with a Hubbard U": [{"method": "PBE+U", "program": "our DFT code", "is_fitted_to_such_measurements": true, "notes": ["The reference energies of O₂, F₂, Cl₂ and each metal with a U, and most values of U, were fitted to measured formation enthalpies, which may have included this crystal's."], "caution": "Some of these results are doubtful; see the notes after them.", "values": {"formation energy": -0.919}, "volume_above_measured_percent": 41.4, "vCPU_hours": 0.043, "longest_run": "Our DFT code, PBE+U relaxation (7 atoms, 4×4×4 k-mesh, 11 steps): 11 s on 4 vCPUs (AMD EPYC)"}], "hybrid functionals": [{"method": "B3LYP", "program": "our DFT code", "caution": "Some of these results are doubtful; see the notes after them.", "values": {"formation energy": -0.953}, "volume_above_measured_percent": 327.7, "vCPU_hours": 1.0, "longest_run": "Our DFT code, B3LYP relaxation (7 atoms, 3×3×3 k-mesh, 20 steps): 3.1 min on 16 vCPUs (Intel Xeon)"}, {"method": "HSE06", "program": "our DFT code", "caution": "Some of these results are doubtful; see the notes after them.", "values": {"formation energy": -0.887}, "volume_above_measured_percent": 37.4, "vCPU_hours": 0.3, "longest_run": "Our DFT code, HSE06 relaxation (7 atoms, 3×3×3 k-mesh, 9 steps): 24 s on 16 vCPUs (AMD EPYC)"}, {"method": "HSE06", "program": "VASP 6.6.1", "caution": "Some of these results are doubtful; see the notes after them.", "values": {"formation energy": -0.873}, "volume_above_measured_percent": 36.9}, {"method": "HSE06+D3", "program": "our DFT code", "values": {"formation energy": -0.944}, "volume_above_measured_percent": -0.8, "vCPU_hours": 0.22, "longest_run": "Our DFT code, r²SCAN+rVV10 relaxation (7 atoms, 6×6×6 k-mesh, 5 steps): 18 s on 16 vCPUs (Intel Xeon)"}, {"method": "HSEsol", "program": "our DFT code", "values": {"formation energy": -0.896}, "volume_above_measured_percent": 11.2, "vCPU_hours": 0.73, "longest_run": "Our DFT code, HSEsol relaxation (7 atoms, 3×3×3 k-mesh, 7 steps): 1.7 min on 16 vCPUs (Intel Xeon)"}, {"method": "PBE0", "program": "our DFT code", "caution": "Some of these results are doubtful; see the notes after them.", "values": {"formation energy": -0.885}, "volume_above_measured_percent": 38.5, "vCPU_hours": 0.35, "longest_run": "Our DFT code, PBE0 relaxation (7 atoms, 3×3×3 k-mesh, 9 steps): 39 s on 16 vCPUs (Intel Xeon)"}, {"method": "r²SCAN0", "program": "our DFT code", "values": {"formation energy": -0.975}, "volume_above_measured_percent": 10.4, "vCPU_hours": 0.23, "longest_run": "Our DFT code, r²SCAN0 relaxation (7 atoms, 3×3×3 k-mesh, 6 steps): 18 s on 16 vCPUs (AMD EPYC)"}, {"method": "r²SCANh", "program": "our DFT code", "values": {"formation energy": -1.023}, "volume_above_measured_percent": 9.4, "vCPU_hours": 0.19, "longest_run": "Our DFT code, r²SCANh single point with band energies (7 atoms, 4×4×4 k-mesh, bands at 2 k-points): 15 s on 16 vCPUs (Intel Xeon)"}, {"method": "HSE06, corrected for spin–orbit coupling", "program": "our DFT code", "structure_from": "HSE06", "spin_orbit_shift_from": {"formation energy": "r²SCAN+SOC in our DFT code"}, "caution": "Some of these results are doubtful; see the notes after them.", "values": {"formation energy": -0.88}, "vCPU_hours": 0.096, "longest_run": "Our DFT code, HSE06+SOC single point (7 atoms, 16 k-points): 17 s on 16 vCPUs (Intel Xeon)"}], "the RPA": [{"method": "RPA", "program": "VASP 6.6.1", "structure_from": "r²SCAN+rVV10", "uncertainty_of_the_calculation": {"formation energy": 0.03, "cohesive energy": 0.05}, "notes": ["The RPA's orbitals, r²SCAN's and not PBEsol's, were chosen here partly because they matched measured energies and volumes slightly better, in tests that may have included this crystal."], "values": {"formation energy": -0.89, "cohesive energy": 3.09}}], "quantum Monte Carlo and coupled clusters": [{"method": "diffusion Monte Carlo", "program": "QMCPACK 4.4.0; Quantum ESPRESSO 7.5", "structure_from": "r²SCAN+rVV10", "uncertainty_of_the_calculation": {"cohesive energy": 0.09}, "notes": ["In our tests, compounds of Nb, Mo, Rh, Pd, W and Pt were bound too weakly, by up to 1.5 eV for each such atom, so the cohesive energy of WCl₆ may be up to 0.21 eV per atom too low, beyond its error.", "Spin–orbit coupling, which is left out, lowers the free atoms by about 0.08 eV per atom, by measured or calculated levels, so the cohesive energy of WCl₆ is too high by up to about that much, here and in a functional alike."], "values": {"cohesive energy": 3.13}}]}, "without_a_value": [{"methods": ["AM05 in VASP"], "why": "It gave no result. The electrons did not reach self-consistency."}, {"methods": ["OFR2 in VASP"], "why": "Our set-up doesn't run it."}, {"methods": ["AFQMC on cohesion"], "why": "It gave no result. Our DFT code calculated the energy by auxiliary-field quantum Monte Carlo (AFQMC) for the structure that r²SCAN+rVV10 relaxed, in a supercell of 7 atoms at one k-point, with a basis made from PBEsol's orbitals. VASP carried it to the infinite crystal by the random-phase approximation (RPA) on Hartree–Fock orbitals. There is no value, since the walk, which has no constraint, lost its mean phase in this supercell, so that its energy may be off by more than its error. Its energies give a cohesive energy of 3.33 ± 0.10 eV per atom, which is too unsure to count as a value. On the same structure, Hartree–Fock gives 1.43 eV per atom, and with the RPA's correlation on its orbitals it gives 2.82."}], "notes_on_the_results": {"notes_on_several_methods": [{"methods": ["BLYP", "revPBE", "RPBE", "revTPSS", "B3LYP"], "note": "Its relaxation moved far from the starting structure, so its bonding may differ from the real crystal's."}, {"methods": ["BLYP", "PBE", "revPBE", "RPBE", "revTPSS", "PBE+U", "B3LYP", "HSE06", "PBE0", "HSE06, corrected for spin–orbit coupling"], "note": "Its layers, chains or molecules are all but unbound in this functional, so its volume probably depends on where the relaxation stopped."}]}}